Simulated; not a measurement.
{"formula": "Ag4Sb3Te8", "space_group": "C2/m", "property": "relaxed structure and formation energy", "method": {"name": "r²SCAN+rVV10", "program": "dft"}, "notes": ["A learned potential took the relaxation's first steps, and DFT finished it. No distortion of lower symmetry was looked for, except any that an order of spins or orbitals brings, so the crystal may be unstable against one.", "The values with spin–orbit coupling rest on a further run, with no atom moved. All the others leave it out.", "The hull is built from a list of measured and predicted phases of these elements, in the same method. Most of those were relaxed by a learned potential and then loosely by DFT, which in a few left the potential's cell as it was.", "In our tests the cohesive energies of 22 transition metals missed by 0.4 eV per atom on average, and a compound carries its elements' errors in proportion.", "The states at the Fermi level are averaged over about 0.1 eV.", "A label such as Ag1 counts that element's sites, in the structure's order.", "The formation energy is relative to fcc Ag, rhombohedral Sb and trigonal Te.", "Our list of phases has no other structure of this formula, so none was compared."], "values": {"formation_energy_eV_per_atom": -0.029, "energy_above_hull_meV_per_atom": 69, "cohesive_energy_eV_per_atom": 2.77, "band_gap_eV": 0.0, "states_at_fermi_level_per_eV_per_atom": 0.4, "unenhanced_sommerfeld_coefficient_mJ_per_K2_per_mol_of_atoms": 0.95, "density_g_per_cm3": 7.12, "volume_Å3_per_atom": 28.25, "magnetic_order": "none", "formation_energy_with_spin_orbit_eV_per_atom": -0.027, "band_gap_with_spin_orbit_eV": 0.0, "states_at_fermi_level_with_spin_orbit_per_eV_per_atom": 0.43, "dimensions_of_bonding": 3, "is_polar": false, "nearest_neighbours_Å": {"Ag–Te": 2.74, "Sb–Te": 2.97}, "neighbours": {"Ag1": "6 Te (4 at 2.74 and 2 at 3.61 Å)", "Ag2": "6 Te (2 at 2.88, 2 at 2.99 and 2 at 3.00 Å) [AgTe₆ octahedron, angles 83 to 97°]", "Ag3": "6 Te (2 at 2.96, 2 at 2.98 and 2 at 3.02 Å) [AgTe₆ octahedron, angles 81 to 99°]", "Sb1": "6 Te (2 at 3.03, 2 at 3.06 and 2 at 3.07 Å) [SbTe₆ octahedron, angles 83 to 97°]", "Sb2": "6 Te (2 at 2.97, 2 at 3.01 and 2 at 3.03 Å) [SbTe₆ octahedron, angles 83 to 97°]", "Te1": "3 Ag (1 at 2.74 and 2 at 2.98 Å) and 2 Sb at 3.03 Å", "Te2": "3 Ag (1 at 2.88 and 2 at 3.02 Å) and 3 Sb (2 at 2.97 and 1 at 3.03 Å)", "Te3": "4 Ag (1 at 2.74, 2 at 2.96 and 1 at 2.99 Å) and 1 Sb at 3.07 Å", "Te4": "2 Ag at 3.00 and 3.61 Å and 3 Sb (2 at 3.01 and 1 at 3.06 Å)"}, "lowest_mixture_of_other_formulas": [{"formula": "AgSb6Te10", "space_group": "R-3m", "share_of_atoms": 0.567, "formation_energy_eV_per_atom": -0.124, "structure_is_by_analogy": true}, {"formula": "Ag2Te", "space_group": "P2_1/c", "share_of_atoms": 0.35, "formation_energy_eV_per_atom": -0.081, "structure_is_from": "the Materials Project"}, {"formula": "Te", "share_of_atoms": 0.083}], "energy_above_that_mixture_meV_per_atom": 69}, "structure": {"cell": {"a": 11.889, "b": 11.808, "c": 8.459, "beta": 134.47}, "sites": [["Ag", "2a", 0, 0, 0], ["Ag", "2c", 0, 0, 0.5], ["Ag", "4e", 0.25, 0.25, 0], ["Sb", "2d", 0, 0.5, 0.5], ["Sb", "4f", 0.25, 0.25, 0.5], ["Te", "4g", 0, 0.2324, 0], ["Te", "4h", 0, 0.2438, 0.5], ["Te", "4i", 0.227, 0, 0.9935], ["Te", "4i", 0.2961, 0, 0.5981]], "relaxed_in": "r²SCAN+rVV10", "before_relaxation": {"source": "a calculated one from the Alexandria database", "space_group": "C2/m", "cell": {"a": 12.043, "b": 11.947, "c": 8.537, "beta": 134.5}, "sites": [["Ag", "2a", 0, 0, 0], ["Ag", "2c", 0, 0, 0.5], ["Ag", "4e", 0.25, 0.25, 0], ["Sb", "2d", 0, 0.5, 0.5], ["Sb", "4f", 0.25, 0.25, 0.5], ["Te", "4g", 0, 0.2316, 0], ["Te", "4h", 0, 0.2442, 0.5], ["Te", "4i", 0.2255, 0, 0.9918], ["Te", "4i", 0.3014, 0, 0.6069]]}}, "notes_on_the_results": {"notes": ["Through its 6 Te, Ag1 shares edges with 6 Ag and 6 Sb. Through its 6 Te, Ag2 shares edges with 6 Ag and 4 Sb, and corners with 6 Sb. Through its 6 Te, Ag3 shares edges with 4 Ag and 6 Sb, and corners with 6 Ag (Ag–Te–Ag 171 to 177°). Through its 6 Te, Sb1 shares edges with 6 Ag and 4 Sb, and corners with 6 Ag. Through its 6 Te, Sb2 shares edges with 8 Ag and 2 Sb, and corners with 6 Sb (Sb–Te–Sb 157 to 177°).", "No lower state came from starting with parallel spins."], "on_the_method": {"known_error": "On compounds with a large volume per atom in our tests, it missed measured formation enthalpies by 0.06 eV per atom and volumes by 1.7% on average. Its competing phases and elements may have used any of our builds. Put on one zero, their energies agreed within 0.13 meV per atom in nine of ten, but about one magnetic run in fifty ended in another state."}}, "run_times": {"relaxation_and_ground_state": ["The learned potential PET-MAD, first guess at the structure, which DFT may not use (15 atoms): 13 s on 4 vCPUs (AMD EPYC).", "r²SCAN+rVV10 single point, 5 runs (15 atoms): from 8 s to 21 s (both of those: 75 k-points, spin-polarised, light settings) on 16 vCPUs, summing to 71 s.", "r²SCAN+rVV10 relaxation, 2 runs (15 atoms): 17 s (200 k-points, 4 steps) and 36 s (5×5×5 k-mesh, 6 steps) on 16 vCPUs.", "r²SCAN+rVV10 single point with band energies (15 atoms, 5×5×5 k-mesh, bands at 150 k-points): 54 s on 16 vCPUs (Intel Xeon).", "r²SCAN+rVV10 single point with density of states (15 atoms, 48 k-points, 384-point k-mesh for the density of states): 33 s on 16 vCPUs (Intel Xeon).", "r²SCAN+rVV10+SOC single point with density of states (15 atoms, 48 k-points, 384-point k-mesh for the density of states): 1.9 min on 16 vCPUs (Intel Xeon).", "Together these used 87 vCPU-minutes."]}}